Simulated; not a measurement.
{"formula": "Ca2Mg3Pd4", "space_group": "Cmce", "property": "orbital make-up of the electronic states", "method": {"name": "r²SCAN, with Löwdin's projections of the states", "program": "our DFT code", "known_error": "In our tests on 61 crystals, our DFT code and VASP agreed within 0.05 eV on a centre and 1 point on a share nine times in ten, but another choice of orbitals often changes a share by 10 to 60% of itself, and typically moves a centre by 0.1 eV, or by 0.3 for an early metal's d and 0.7 for a metal's p."}, "notes": ["Our DFT code projects the states on free atoms' orbitals, made orthogonal by Löwdin's method, and our own script averages over energy, so counts and shares are approximate.", "A shell's centre is the mean energy of the middle 80% of its filled states, over all its element's atoms, and its marks are the means around their 10% and 90% points. Its count includes its share of the bonds, so a formally empty shell has one too.", "Energies are from the Fermi level, and states are counted down to −12 eV. A shell may have gaps between its marks, so its centre is a mean and needn't be a level. Weight in a distant band can pull a mark far out, and the centre too.", "Densities of states are of both spins, and are converged to about 5%, except beside narrow peaks and in dips. Those at the Fermi level are averaged over about 0.1 eV, so beside a steep edge they take in its tail.", "The empty d shell of Ca is projected on for the shares, and not for the counts.", "The d shell of Ca is wide enough to take in part of the neighbours' states, so its weight at the Fermi level can be too high."], "caution": "Some of these results are doubtful; see the notes after them.", "structure": {"cell": {"a": 5.903, "b": 16.361, "c": 7.351}, "sites": [["Ca", "8f", 0, 0.1018, 0.4128], ["Mg", "4a", 0, 0, 0], ["Mg", "8e", 0.25, 0.2686, 0.25], ["Pd", "8e", 0.25, 0.4311, 0.25], ["Pd", "8f", 0, 0.1673, 0.0231]], "relaxed_in": "r²SCAN", "starting_structure": "a calculated one from the Alexandria database"}, "values": {"filled_shells": {"Pd 4d": {"electrons_per_atom": 9.7, "centre_eV": -2.97, "lower_mark_eV": -3.9, "upper_mark_eV": -2.0}}, "states_at_the_fermi_level_per_eV_per_atom": 0.33, "mean_states_per_eV_per_atom_in_ranges_from_the_fermi_level": {"−1.5 to 0 eV": 0.31, "−0.3 to 0 eV": 0.35, "0 to 0.3 eV": 0.3, "0 to 1.5 eV": 0.43}, "shares_at_the_fermi_level_percent": {"Ca 3d": 21, "Pd 4d": 14, "the rest": 66}, "states_at_the_fermi_level_per_eV_per_atom_of_its_element": {"Ca 3d": 0.3, "Pd 4d": 0.1}}, "ground_state": {"method": "r²SCAN", "program": "our DFT code", "energy_above_hull_meV_per_atom": 61, "magnetic_order": "none"}, "notes_on_the_results": {"notes": ["Within 1.5 eV of the Fermi level the density of states, per eV and atom and averaged over about 0.1 eV, is highest (0.51) at +1.35 eV. Within 1.5 eV of the Fermi level it is lowest (0.23) at −0.90 eV.", "The rest of the states lies in shells that aren't named, such as most elements' outer s, or in no orbital, as between the atoms. At the Fermi level it is so large that the named shells are a poor description. Most metals' empty p shells aren't projected on, so their neighbours' counts and shares take in part of that weight."]}, "run_times": {"this_property": ["Our DFT code, r²SCAN single point with density of states, 2 runs (18 atoms, 245 k-points, 1,296-point k-mesh for the density of states): 88 s to 1.8 min each on 16 vCPUs (Intel Xeon).", "Of these, the runs added for the analysis of the shells (methods run: r²SCAN) used 28 vCPU-minutes.", "Of these, the runs added for the analysis of the Fermi level (methods run: r²SCAN) used 23 vCPU-minutes.", "A calculation may also rest on runs that weren't added for it."]}}